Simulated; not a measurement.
{"formula": "Y2Au4Zn3In", "space_group": "P-4m2", "property": "optical response and colour of a metal", "method": {"name": "r²SCAN", "program": "our DFT code", "known_error": "In our tests on 21 metals, its reflectance near 633 nm missed the measured one by 4 percentage points in the median, but by 19 to 28 in copper, TiN and AuAl₂, and in an earlier test by 38 in VN."}, "notes": ["The spectrum is that of independent particles, without local fields or spin–orbit coupling. The free electrons' damping isn't calculated, but taken as 0.1 eV. The transitions between bands are smeared by 0.1 eV, and their lifetimes, which would smooth peaks and dips, are left out.", "A reflectance is a flat surface's at normal incidence, and the colour is that of its mirror reflection in daylight. They and ε are means over polarisations. The film is free-standing and has that mean ε, and the sunlight is AM1.5G. The sphere is far smaller than the wavelength, and a value for a range is a mean over photon energy. The dip is the lowest clear local minimum from 390 to 750 nm, and its place is only rough.", "r²SCAN puts the filled d bands of Au too high, so any transitions from them begin too low, in a true metal by some tenths of an eV.", "The lowest plasmon is taken as the first energy at which ε₁ rises through zero with an ε₂ under 2, or under 5 if that zero is sharp. The strongest peak of energy loss can lie far higher. Over 8 eV ε₁ often grazes zero, so the plasmon can be many eV wide, and another zero could have counted. Its energy hasn't been tested against measurement."], "values": {"unscreened_plasma_energy_of_free_electrons_eV": 5.63, "least_unscreened_plasma_energy_over_polarisations_eV": 4.37, "polarisation_of_plasmon_and_onset": "across c", "lowest_plasmon_eV": 10.38, "interband_onset_eV": null, "reflectance_percent": {"450 nm": 42, "550 nm": 60, "633 nm": 75, "650 nm": 76}, "permittivity_at_633_nm": {"ε1": -12, "ε2": 7.6}, "dip_in_reflectance": {"wavelength_nm": 420, "reflectance_percent": 40}, "interband_ε2": {"0.5 eV": 106, "0.75 eV": 54, "1 eV": 26, "1.25 eV": 22, "1.5 eV": 17, "2 eV": 6.9, "3 eV": 8.3, "5 eV": 6.7}, "plasmonic_quality_−ε1/ε2_at_633_nm": 1.5, "colour_CIELAB": {"L*": 82, "a*": 5, "b*": 18, "C*": 19}, "sunlight_absorbed_by_an_opaque_piece_percent": 29, "daylight_through_a_10_nm_film_percent": 46, "width_of_hyperbolic_range_eV": 0.0, "absorption_of_a_small_sphere_in_water_um2_per_um3": {"400 to 700 nm": 28, "700 to 1350 nm": 3.4}, "mean_interband_ε2_from_800_to_2500_nm": 39}, "structure": {"cell": {"a": 4.164, "c": 11.564}, "sites": [["Y", "2g", 0, 0.5, 0.2409], ["Au", "1a", 0, 0, 0], ["Au", "1b", 0.5, 0.5, 0], ["Au", "2g", 0, 0.5, 0.6544], ["Zn", "1c", 0.5, 0.5, 0.5], ["Zn", "2g", 0, 0.5, 0.8681], ["In", "1d", 0, 0, 0.5]], "relaxed_in": "r²SCAN", "starting_structure": "a calculated one from the Alexandria database"}, "ground_state": {"method": "r²SCAN", "program": "our DFT code", "energy_above_hull_meV_per_atom": 73, "magnetic_order": "none"}, "repeats": [{"of": "a metal's optical spectrum", "report": ["Where the record gives no value, any figure that this repeat has for it isn't a value either.", "Optical spectrum by independent particles, in VASP with r²SCAN, on the structure that r²SCAN relaxed in our DFT code, without local fields or spin–orbit coupling. It takes from our DFT code what the highest bands add to ε₁. The free electrons' damping isn't calculated, but taken as 0.1 eV. VASP smears the transitions by 0.25 eV, against 0.1 in our DFT code, so more of the lowest ones' absorption can show at 0.5 eV.", "The free electrons' plasma energy is 5.43 eV (6.0 across c and 4.2 along c). The plasmon is given for light polarised across c, where the crystal conducts best. With the other transitions, the lowest plasmon lies at 10.45 eV, where that polarisation's ε₁ rises through zero and ε₂, with the free electrons' part, is 1.5.", "The transitions between bands give a mean ε₂ of 116 at 0.5 eV, 32 at 1 eV, 8.1 at 2 eV, 8.5 at 3 eV and 6.7 at 5 eV. Up to 8 eV, it has a peak of 9.4 at 3.9 eV. For light polarised across c, their ε₂ is already over 1 at 0.3 eV, the lowest energy that is looked at, so no onset is given. A clear window, in which it stays under 1 just above the plasmon, is looked for only where the plasmon lies under 5 eV.", "At 633 nm (1.96 eV) the mean ε is −12 + 8.9i, so that −ε₁/ε₂ is 1.3, and a flat surface reflects 73%, as a mean over polarisations. By axis it reflects 74% across c and 70% along c, a contrast of 4 points.", "It reflects 43% at 450 nm, 59% at 550 nm and 74% at 650 nm. In daylight that is a lightness L* of 82, with a* = 5 (red is positive and green negative) and b* = 17 (yellow is positive and blue negative), for a chroma of 18.", "An opaque piece absorbs 30% of sunlight (AM1.5G), and a free film 10 nm thick, with its ε averaged over directions, would pass 44% of daylight.", "A sphere of it in water, far smaller than the wavelength, has a cross-section for absorption, in μm² for each μm³, of 27 from 400 to 700 nm and 3.5 from 700 to 1350 nm, as means over photon energy. It has no strong, clear peak between 0.5 and 5 eV, but rises to 77 by 5 eV. The sphere's plasmon needs ε₁ near −3.5 and a small ε₂.", "From 800 to 2500 nm the transitions between bands give a mean ε₂ of 43. Within that range their ε₂ is 116 at 0.5 eV, 60 at 0.75 eV, 32 at 1 eV, 21 at 1.25 eV and 17 at 1.5 eV.", "From 2.69 eV to 4.00 eV, ε₁ is negative for one polarisation and positive for another. But to count as hyperbolic it has to be larger in size than ε₂ in both, and no such range is 0.05 eV wide. Within that stretch it comes nearest at 3.73 eV, where ε is −1.6 + 8.2i across c and 2.2 + 11i along c.", "These values are from the mean of the spectra on several k-meshes, whose plasma energies are 5.3, 5.4 and 5.6 eV."]}], "notes_on_the_results": {"notes": ["The free electrons' plasma energy is 5.63 eV (6.2 across c and 4.4 along c). The plasmon is given for light polarised across c, where the crystal conducts best. With the transitions between bands, the lowest plasmon lies at 10.38 eV, where that polarisation's ε₁ rises through zero and ε₂, with the free electrons' part, is 1.5.", "Up to 8 eV, the mean ε₂ of the transitions between bands has a local peak of 9.8 at 4.0 eV. For light polarised across c, the ε₂ of the transitions between bands is already over 1 at 0.3 eV, the lowest energy that is looked at, so no onset is given. A clear window, in which it stays under 1 just above the plasmon, is looked for only where the plasmon lies under 5 eV.", "At 633 nm, depending on the polarisation, it reflects 77% across c and 72% along c, a contrast of 5 points.", "The absorption of a small sphere of it in water has no strong, clear peak between 0.5 and 5 eV, but rises to 78 μm² per μm³ by 5 eV. The sphere's plasmon needs ε₁ near −3.5 and a small ε₂.", "From 2.66 eV to 4.02 eV, ε₁ is negative for one polarisation and positive for another. But to count as hyperbolic it has to be larger in size than ε₂ in both, and no such range is 0.05 eV wide. Within that stretch it comes nearest at 2.90 eV, where ε is −1.8 + 8.1i across c and 1.8 + 7.9i along c."]}, "run_times": {"this_property": ["Our DFT code, r²SCAN single point with independent-particle optics (10 atoms, 288 k-points, 146 bands, k·p interpolation between the k-points): 1.7 min on 4 vCPUs (Intel Xeon)."]}}